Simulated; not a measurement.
{"series": "Exchange of H in AsH3 with a co-reactant, in the gas", "what_changes": "the co-reactant", "about": "These values are gathered from the members' own records, and the series may have further members that aren't given here. A pair of members is compared in the methods that have both. The methods disagree on it if two put it in opposite orders, each by more than any stated margin, and it's otherwise too close to tell if one is within that margin. Signs are counted likewise. A percentage is null where the mean size is within the margin. Agreement between methods doesn't show that they're right.", "quantities": [{"quantity": "the reaction's enthalpy at 298 K, in kJ/mol", "methods_and_checks": ["Single points, in Gaussian bases, on PBE0-D3(BJ) structures, with shared vibrational and spin–orbit terms. CCSD(T) is in a triple-zeta basis, with MP2's correction to quadruple zeta. A member may never have been made. The check that follows covers only the members that are marked as within it. On 30 measured exchange enthalpies (nearly all the mean, per ligand, of replacing all of a centre's halides, methyls or hydrides with HF or water), ωB97M-V is off by a mean of 5 kJ/mol (11%), and passes the marks that were set beforehand."], "members": [{"member": "HF, which leaves F on the centre and gives H–H", "note": "It's within the check.", "ωB97M-V": 21.4, "PBE0-D3(BJ)": 30.2, "r²SCAN-D4": 19.3, "ωB97M(2)": 23.6, "CCSD(T)": 32.2}, {"member": "NH3, which leaves NH2 on the centre and gives H–H", "ωB97M-V": 55.5, "PBE0-D3(BJ)": 58.1, "r²SCAN-D4": 54.9, "ωB97M(2)": 54.6, "CCSD(T)": 56.3}, {"member": "H2O, which leaves OH on the centre and gives H–H", "ωB97M-V": 46.6, "PBE0-D3(BJ)": 52.1, "r²SCAN-D4": 44.7, "ωB97M(2)": 46.2, "CCSD(T)": 51.1}], "agreement": {"margin": 4.0, "all methods": {"on_each_member's_sign": {"agree": 3, "disagree": 0}, "on_each_pair's_order": {"agree": 3, "disagree": 0}}, "PBE0-D3(BJ) against ωB97M-V": {"on_each_member's_sign": {"agree": 3, "disagree": 0}, "on_each_pair's_order": {"agree": 3, "disagree": 0}, "mean_difference": 5.63, "mean_absolute_difference_as_percent_of_the_mean_size": 13.7, "mean_absolute_difference_in_changes_between_members_as_percent_of_their_mean_size": 18.2}, "r²SCAN-D4 against ωB97M-V": {"on_each_member's_sign": {"agree": 3, "disagree": 0}, "on_each_pair's_order": {"agree": 3, "disagree": 0}, "mean_difference": -1.53, "mean_absolute_difference_as_percent_of_the_mean_size": 3.7, "mean_absolute_difference_in_changes_between_members_as_percent_of_their_mean_size": 4.4}, "ωB97M(2) against ωB97M-V": {"on_each_member's_sign": {"agree": 3, "disagree": 0}, "on_each_pair's_order": {"agree": 3, "disagree": 0}, "mean_difference": 0.3, "mean_absolute_difference_as_percent_of_the_mean_size": 2.8, "mean_absolute_difference_in_changes_between_members_as_percent_of_their_mean_size": 9.1}, "CCSD(T) against ωB97M-V": {"on_each_member's_sign": {"agree": 3, "disagree": 0}, "on_each_pair's_order": {"agree": 3, "disagree": 0}, "mean_difference": 5.37, "mean_absolute_difference_as_percent_of_the_mean_size": 13.0, "mean_absolute_difference_in_changes_between_members_as_percent_of_their_mean_size": 29.3}}}, {"quantity": "the saddle point's enthalpy over the separate reactants at 298 K, in kJ/mol", "methods_and_checks": ["Single points, in Gaussian bases, on PBE0-D3(BJ) structures, with shared vibrational and spin–orbit terms. CCSD(T) is in a triple-zeta basis, with MP2's correction to quadruple zeta. A member may never have been made. The check that follows covers only the members that are marked as within it. A check on 9 measured activation energies (of β-hydride elimination from alkyls of B, Al and Ga, and of the decay of SiH4, Si2H6 and GeH4) missed its marks, as only 5 gave a saddle in PBE0. With ωB97M-V added for such saddles, 9 of the same cases give one, and ωB97M-V is off by a mean of 10 kJ/mol (6.3%), and most on Si2H6, whose saddle lies under its products. Its changes between like molecules are 83% off, and too few are clear for a verdict. Any complex of the two reactants isn't calculated here. Where a Lewis acid meets a base such as NH3 or H2O, the barrier from their complex can be higher by 100 kJ/mol or more."], "members": [{"member": "HF, which leaves F on the centre and gives H–H", "ωB97M-V": 221.6, "PBE0-D3(BJ)": 215.3, "r²SCAN-D4": 205.5, "ωB97M(2)": 230.6, "CCSD(T)": 243.0}, {"member": "NH3, which leaves NH2 on the centre and gives H–H", "ωB97M-V": 243.7, "PBE0-D3(BJ)": 226.3, "r²SCAN-D4": 227.3, "ωB97M(2)": 249.6, "CCSD(T)": 253.4}, {"member": "H2O, which leaves OH on the centre and gives H–H", "ωB97M-V": 244.7, "PBE0-D3(BJ)": 232.7, "r²SCAN-D4": 227.1, "ωB97M(2)": 252.2, "CCSD(T)": 259.1}], "agreement": {"margin": 4.0, "all methods": {"on_each_member's_sign": {"agree": 3, "disagree": 0}, "on_each_pair's_order": {"agree": 2, "disagree": 0, "too_close_to_tell": 1}}, "PBE0-D3(BJ) against ωB97M-V": {"on_each_member's_sign": {"agree": 3, "disagree": 0}, "on_each_pair's_order": {"agree": 2, "disagree": 0, "too_close_to_tell": 1}, "mean_difference": -11.9, "mean_absolute_difference_as_percent_of_the_mean_size": 5.0, "mean_absolute_difference_in_changes_between_members_as_percent_of_their_mean_size": 48.1}, "r²SCAN-D4 against ωB97M-V": {"on_each_member's_sign": {"agree": 3, "disagree": 0}, "on_each_pair's_order": {"agree": 2, "disagree": 0, "too_close_to_tell": 1}, "mean_difference": -16.7, "mean_absolute_difference_as_percent_of_the_mean_size": 7.1, "mean_absolute_difference_in_changes_between_members_as_percent_of_their_mean_size": 6.5}, "ωB97M(2) against ωB97M-V": {"on_each_member's_sign": {"agree": 3, "disagree": 0}, "on_each_pair's_order": {"agree": 2, "disagree": 0, "too_close_to_tell": 1}, "mean_difference": 7.47, "mean_absolute_difference_as_percent_of_the_mean_size": 3.2, "mean_absolute_difference_in_changes_between_members_as_percent_of_their_mean_size": 13.4}, "CCSD(T) against ωB97M-V": {"on_each_member's_sign": {"agree": 3, "disagree": 0}, "on_each_pair's_order": {"agree": 2, "disagree": 0, "too_close_to_tell": 1}, "mean_difference": 15.2, "mean_absolute_difference_as_percent_of_the_mean_size": 6.4, "mean_absolute_difference_in_changes_between_members_as_percent_of_their_mean_size": 50.6}}}]}